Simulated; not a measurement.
{"formula": "CsBaNpO4", "space_group": "I4mm", "property": "effective masses", "method": {"name": "r²SCAN without spin–orbit coupling or phonons, as the bare bands' conductivity masses, averaged over each edge's carriers at 300 K", "program": "The DFT code and BoltzTraP2 26.3.1"}, "notes": ["A carrier's mass is the harmonic mean over directions.", "The distance to the next band is the least at one k-point, among the states within 0.1 eV of the edge.", "The masses are averaged over magnetic domains.", "A density-of-states mass is that of one band with both spins which would hold as many carriers.", "The moments are held in their order, which a real crystal may have lost at 300 K. Another order, even of nearly the same energy, can halve or double a heavy mass.", "Values are capped at 50 mₑ. A heavier mass is only rough, and the interpolation's noise can make it far too light.", "In reality an actinide's 5f bands are much changed by spin–orbit coupling and by correlation, which are left out, so the figures for any edge that is made of them are only a rough guide.", "Coordinates of k are in the reciprocal axes of the conventional cell.", "The remaining notes are on the crystal's structure and ground state.", "A partly filled 5f shell has several states in r²SCAN, and a calculation can end in one that is up to 0.1 eV per atom above the lowest, with another gap and another ranking of the magnetic orders.", "The ground state's moments on neptunium are the spins alone, without the orbital moments that spin–orbit coupling brings. The real moments on neptunium, and their order, may be quite different, or they may vanish.", "r²SCAN puts the filled 5f levels of neptunium too high and the empty ones too low, so the real gap may be much wider than r²SCAN's, as it was by 1.5 to 2 eV in our tests of three dioxides.", "With spin–orbit coupling a gap in r²SCAN is usually too narrow, so it needn't be nearer the real one than the gap without.", "r²SCAN can choose the wrong magnetic order, or give one to a crystal that really has none."], "caution": "Some of these results are doubtful; see the notes after them.", "values": {"electron_mass_mₑ": 4.3, "electron_masses_by_direction_mₑ": {"in the ab plane": 2.9, "along c": "over 50"}, "electron_density_of_states_mass_mₑ": 4.0, "effective_density_of_conduction_states_at_300_K_per_cm3": 2e+20, "conduction_bottom_at": "zone-boundary point k = (0.5, 0.5, 0)", "distance_to_the_next_conduction_band_of_its_spin_eV": 0.08, "distance_to_the_conduction_bottom_of_the_other_spin_eV": 0.4, "hole_mass_mₑ": 3.1, "hole_masses_by_direction_mₑ": {"in the ab plane": 2.0, "along c": "over 50"}, "hole_density_of_states_mass_mₑ": 2.9, "effective_density_of_valence_states_at_300_K_per_cm3": 1.3e+20, "valence_top_at": "Γ", "distance_to_the_next_valence_band_of_its_spin_eV": 0.65, "distance_to_the_valence_top_of_the_other_spin_eV": 2.01}, "structure": {"cell": {"a": 4.474, "c": 13.718}, "sites": [["Cs", "2a", 0, 0, 0], ["Ba", "2a", 0, 0, 0.2902], ["Np", "2a", 0, 0, 0.6494], ["O", "2a", 0, 0, 0.504], ["O", "2a", 0, 0, 0.7948], ["O", "4b", 0, 0.5, 0.1657]], "relaxed_in": "r²SCAN", "starting_structure": "a calculated one from the Alexandria database"}, "ground_state": {"method": "r²SCAN", "program": "dft", "energy_above_hull_meV_per_atom": 22, "magnetic_order": "ferromagnetic", "kind_of_order_is_decided_in_this_method": false}, "notes_on_the_results": {"notes": ["Electrons, whose edge lies at the zone-boundary point k = (0.5, 0.5, 0): 2.88 mₑ in the ab plane and 500 along c, with a harmonic mean of 4.31. Their density-of-states mass, that of one band with both spins which would hold as many carriers as all their valleys do, is 3.99 mₑ. At the edge's own wavevector, the next band of its spin lies 0.20 eV higher. Among the states within 0.1 eV of the edge, that vertical distance falls to about 0.08 eV. The other spin's edge lies about 0.40 eV higher.", "Holes, whose edge lies at Γ: 2.04 mₑ in the ab plane and 340 along c, with a harmonic mean of 3.06. Their density-of-states mass, that of one band with both spins which would hold as many carriers as all their valleys do, is 2.92 mₑ. At the edge's own wavevector, the next band of its spin lies 0.74 eV lower. Among the states within 0.1 eV of the edge, that vertical distance falls to about 0.65 eV. The other spin's edge lies about 2.01 eV lower.", "The gap of these bands, 0.79 eV, is well under HSE06's, 2.78, so their edges may be other states than the real ones, or have other shapes.", "The remaining notes are on the crystal's structure and ground state.", "The magnetic order is undecided, since an order that lay near or below parallel spins in rougher runs has no final run on this structure.", "A distortion to a lower symmetry strains the crystal by up to 0.2% and shifts atoms by up to 0.05 Å, which is averaged out in the structure that is given."], "on_the_method": {"known_error": "We have no test on magnets or on bands as narrow as its electrons' and holes', whose masses depend strongly on the functional, and whose real carriers often hop as small polarons."}}, "run_times": {"this_property": ["r²SCAN single point with band energies, 5 runs (7 atoms, 288 k-points, spin-polarised): from 39 s (bands at 112 k-points) to 82 s (bands at 320 k-points) on 16 vCPUs (Intel Xeon), summing to 5.0 min.", "BoltzTraP2, band interpolation and Boltzmann transport (7 atoms, 6 bands, 412 irreducible k-points): 8 s on 4 vCPUs (Intel Xeon).", "Together these used 81 vCPU-minutes."]}}